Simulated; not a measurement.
{"subject": "Diffusion of one Cu adatom on bare GaN(10-10)", "series": ["Adatoms on bare GaN(10-10), in which the adatom changes", "Cu adatoms on bare faces of compounds and semiconductors, in which the substrate changes"], "substrate": "The cell has Ga₄₈N₄₈ and one adatom, in 10.85 × 10.35 Å at 118°, and is 24.6 Å high. The slab was cut from the bulk crystal, with 4 bilayers and a bare, relaxed back. The lowest 2 are held. Its lattice constants are r²SCAN+rVV10's. The clean slab was relaxed in each semilocal method, also from one random shake, which found nothing lower by over 0.02 eV.", "method": {"r²SCAN+rVV10": "Plane-wave PAW in the DFT code, with a cutoff of 510 eV (the middle of a smooth one), 2 × 2 k-points centred on Γ, Gaussian smearing of 0.01 eV extrapolated to zero, and a dipole correction. Spin is collinear, with a free moment. Each site and saddle is converged to 0.03 eV/Å on DFT's own forces, and each saddle's DFT curvature along its path is negative or nearly zero, unless a doubt says otherwise. Forces had an SCF tolerance of 1e-6 eV an atom, which is looser than the default. Each energy had the default, and the program's search for lower electronic states.", "rev-vdW-DF2": "Converged in the same way in the same cell, with a cutoff of 510 eV. r²SCAN+rVV10's points didn't give its barriers, so it had a search of its own, from those paths.", "PBEsol": "Converged in the same way in the same cell, with a cutoff of 510 eV. r²SCAN+rVV10's points didn't give its barriers, so it had a search of its own, from those paths.", "HSE06+D3(BJ)": "Single points on r²SCAN+rVV10's structures, at 510 eV, with the search for lower electronic states. D3 has its published weights, under which its coefficients can jump along a path, so the barriers are HSE06's without it. Only each route's highest saddle was repeated.", "search": "The learned potential PET-MAD-S v1.6.0 and then PET-OMat-S v1.0.0, corrected to this case's 50 r²SCAN+rVV10 points, proposed the structures. From 18 unlike places it found 3 sites and traced 3 paths between sites. Exchange with the surface's atoms isn't covered. Every energy here is DFT's, but which sites a saddle joins, and the stability of each point in other directions, rest on that corrected potential. Routes that stop at a minimum beneath the surface weren't sought.", "left_out": "The energies have no zero-point or thermal part, and no spin–orbit coupling. The cell is neutral, and the surface has no defects but those named."}, "known_errors": ["Against 87 measured barriers on flat faces, mostly of metals, r²SCAN+rVV10's median error is 26% (0.08 eV), more often too high than too low, which misses our mark of 20%. Between cases that share an adatom or a substrate and differ by over 0.1 eV, it has the right order in 169 of 186 pairs, with a mean error of 47% of the mean difference. The measurements have errors too, and those of different laboratories sometimes differ severalfold. Only 9 of them aren't on metals (Ge(001), Si(001), TiO2(110), graphene), and there the median error is 31% (0.09 eV), or 26% in PBEsol.", "Against 26 measured adsorption energies of metal atoms, nearly all on metals, r²SCAN+rVV10's median error is 26% (0.53 eV; always guessing the measured median gives 15%), and it binds too strongly in 21. That misses our mark of 10%.", "A harder search from other starts, begun on another potential, was made for 19 random cases of this sort (4 slower ones, on the less symmetric faces above all, had not ended, and may do worse). It changed 1 of 18 barriers by over 0.03 eV (+0.12 eV), and 3 more had a value in only one of the searches. Rearranged structures are only met by chance, and it met one over 0.1 eV below the usual search's lowest in 4 of those cases. In one its lowest site was 0.1 eV (3%) lower.", "Thicker or wider slabs of this sort weren't tried with an adatom."], "meanings": "An adsorption energy is from the clean slab and the free atom, and is negative where the atom binds. A barrier for hopping is the highest saddle on the lowest route that was found from the adatom's lowest site to a copy of it, less that site's energy. A structure counts as rearranged, and not as a site, if an atom of the slab has left its place, or if the adatom lies over 2 Å below where it would touch the slab from above (by covalent radii).", "doubts": ["Some of these results are doubtful; see the notes after them."], "energies_eV": {"barrier for hopping, in the easiest direction": {"r²SCAN+rVV10": 0.708, "rev-vdW-DF2": 0.52, "PBEsol": 0.607, "HSE06": 0.753}, "barrier for hopping, in any other direction": {"r²SCAN+rVV10": 1.284, "rev-vdW-DF2": 1.018, "PBEsol": 1.113, "HSE06": 1.102}, "adsorption energy": {"r²SCAN+rVV10": -2.539, "rev-vdW-DF2": -2.193, "PBEsol": -2.387, "HSE06+D3(BJ)": -2.144}}, "agreement_between_methods": ["The barrier for hopping spans 0.233 eV among these 4 methods, or 36% of their mean size.", "The adsorption energy spans 0.395 eV among these 4 methods, or 17% of their mean size.", "They agree on the sign of each energy that more than one of them gives."], "rates_per_second": {"about": "At 25, 100, 250 and 400 °C, for crossing one copy of that saddle from the site that its barrier counts from, by transition-state theory with no tunnelling or recrossing. Every method takes r²SCAN+rVV10's prefactors, which treat the adatom alone, on a held slab, as a quantum harmonic oscillator. The prefactors haven't been checked against measurements, and an error of 0.1 eV in a barrier changes a rate 49-fold at 25 °C and 5.6-fold at 400 °C.", "hopping, in the easiest direction": {"prefactor": "6.0e12, 6.0e12, 5.9e12, 5.9e12 (from vibrations of 2.1, 4.3 and 6.4 THz at the site, and 2.1 and 5.0 THz across the saddle)", "r²SCAN+rVV10": "6.5e0, 1.6e3, 8.9e5, 2.9e7", "rev-vdW-DF2": "9.8e3, 5.7e5, 5.8e7, 7.5e8", "PBEsol": "3.3e2, 3.8e4, 8.4e6, 1.7e8", "HSE06": "1.1e0, 4.0e2, 3.3e5, 1.4e7", "fastest_over_slowest": "8.7e3, 1.4e3, 1.8e2, 56"}, "hopping, in any other direction": {"prefactor": "1.4e13, 1.4e13, 1.4e13, 1.4e13 (from vibrations of 2.1, 4.3 and 6.4 THz at the site, and 0.8 and 5.3 THz across the saddle)", "r²SCAN+rVV10": "2.8e-9, 6.4e-5, 5.9e0, 3.4e3", "rev-vdW-DF2": "8.8e-5, 2.5e-1, 2.2e3, 3.3e5", "PBEsol": "2.2e-6, 1.3e-2, 2.6e2, 6.4e4", "HSE06": "3.4e-6, 1.8e-2, 3.4e2, 7.8e4", "fastest_over_slowest": "3.1e4, 3.9e3, 3.7e2, 98"}}, "routes_in_r²SCAN+rVV10": {"barrier for hopping, in the easiest direction": "The route runs along [1-210]. On the corrected potential the route has 1 move, of 3.2 Å, and advances by (-2.8, -1.5) Å.", "barrier for hopping, in any other direction": "The route runs across [1-210]. On the corrected potential the route has 2 moves, of 1.9 and 3.3 Å, and advances by (2.5, -4.6) Å."}, "sites_and_saddles_in_r²SCAN+rVV10": {"lowest site": {"nearest_neighbours_A": "1 N at 1.90, 1 Ga at 2.43", "height_over_the_clean_slab's_outermost_atom_A": 1.44, "most_displaced_atom_of_the_slab": "Ga, by 0.34 Å", "adatom's_Bader_charge_e": 0.22, "adatom's_Hirshfeld_moment_muB": 0.48, "cell's_moment_muB": 1.0, "highest_filled_and_lowest_empty_level_at_the_sampled_k_points_from_the_vacuum_eV": {"r²SCAN+rVV10": [-4.88, -4.03], "HSE06+D3(BJ)": [-5.01, -3.54]}, "atoms_around_the_adatom_A": "Cu 0.00 0.00 0.00; N 0.60 -1.11 -1.41; Ga -0.96 1.76 -1.36; Ga -1.13 -1.33 -2.29; Ga 1.73 0.23 -2.29; N -2.02 0.39 -2.34; N 0.77 1.90 -2.34; Ga 1.48 -2.73 -1.66; N -2.18 -2.63 -1.43; N 3.40 0.39 -1.43; N -1.84 3.39 -1.43; Ga -3.79 0.34 -1.69; Ga 1.78 3.36 -1.69"}, "saddle of the hop in the easiest direction": {"energy_over_the_lowest_site_eV": 0.708, "nearest_neighbours_A": "1 N at 2.30, 1 N at 2.31, 1 Ga at 2.37, 1 N at 2.49, 2 Ga at 2.74", "height_over_the_clean_slab's_outermost_atom_A": 1.18, "most_displaced_atom_of_the_slab": "Ga, by 0.26 Å", "adatom's_Bader_charge_e": 0.28, "adatom's_Hirshfeld_moment_muB": 0.3, "cell's_moment_muB": 1.0, "highest_filled_and_lowest_empty_level_at_the_sampled_k_points_from_the_vacuum_eV": {"r²SCAN+rVV10": [-4.77, -4.23], "HSE06+D3(BJ)": [-4.76, -3.79]}, "adatom's_rough_share_of_the_motion_along_the_path": 0.93, "atoms_around_the_adatom_A": "Cu 0.00 0.00 0.00; N 1.95 -0.43 -1.15; N -0.70 -1.87 -1.15; Ga 0.36 -0.67 -2.24; N -0.56 1.03 -2.20; Ga 0.43 2.41 -1.23; Ga -2.26 0.96 -1.23; Ga 2.88 -2.01 -1.41; Ga 0.11 -3.51 -1.41; Ga 3.13 0.87 -1.95; Ga -2.44 -2.15 -1.95; N 2.20 2.56 -2.02; N -3.35 -0.45 -2.02"}, "saddle of the hop in another direction": {"energy_over_the_lowest_site_eV": 1.284, "nearest_neighbours_A": "1 Ga at 2.29", "height_over_the_clean_slab's_outermost_atom_A": 2.26, "most_displaced_atom_of_the_slab": "Ga, by 0.27 Å", "adatom's_Bader_charge_e": 0.0, "adatom's_Hirshfeld_moment_muB": 0.35, "cell's_moment_muB": 1.0, "highest_filled_and_lowest_empty_level_at_the_sampled_k_points_from_the_vacuum_eV": {"r²SCAN+rVV10": [-5.16, -4.39], "HSE06+D3(BJ)": [-5.32, -3.96]}, "adatom's_rough_share_of_the_motion_along_the_path": 0.99, "atoms_around_the_adatom_A": "Cu 0.00 0.00 0.00; Ga -0.13 0.28 -2.27; N -1.02 1.91 -2.42; N -1.19 -1.09 -3.16; N 1.59 0.42 -3.16; N 1.43 -2.59 -2.26; Ga -2.96 -1.14 -2.51; Ga 2.60 1.88 -2.51; Ga -0.28 -2.79 -3.06; Ga 2.52 -1.27 -3.06"}}, "in_the_other_searches": {"rev-vdW-DF2": {"lowest site": {"nearest_neighbours_A": "1 N at 1.91, 1 Ga at 2.45", "size_of_the_adatom's_moment_muB": 0.44}, "saddle of the easiest hop": {"nearest_neighbours_A": "1 N at 1.86", "size_of_the_adatom's_moment_muB": 0.35}}, "PBEsol": {"lowest site": {"nearest_neighbours_A": "1 N at 1.88, 1 Ga at 2.42", "size_of_the_adatom's_moment_muB": 0.45}, "saddle of the easiest hop": {"nearest_neighbours_A": "1 N at 1.83", "size_of_the_adatom's_moment_muB": 0.38}}}, "clean_surface": {"band_edges_on_a_Γ_centred_2x2_mesh_from_the_vacuum_eV": {"r²SCAN+rVV10": [-5.87, -3.9], "HSE06+D3(BJ)": [-6.27, -3.46]}, "the_same_at_the_k_points_of_the_adatom's_runs,_which_can_miss_the_edges": {"r²SCAN+rVV10": [-5.87, -3.91], "HSE06+D3(BJ)": [-6.27, -3.46]}}, "free_atom": {"moment_muB": {"r²SCAN+rVV10": 1.0, "rev-vdW-DF2": 1.0, "PBEsol": 1.0, "HSE06+D3(BJ)": 1.0}}, "notes_on_the_results": {"doubts": ["r²SCAN+rVV10 converged on a lower saddle than the one given, which the search's last paths don't include, so it may have missed a lower route.", "The separate search in rev-vdW-DF2 gave a lower barrier for hopping in the easiest direction. Its saddle isn't quite r²SCAN+rVV10's, so the difference may be a missed path's, and not the functional's.", "The separate search in rev-vdW-DF2 gave a lower barrier for hopping in any other direction. Its saddle isn't quite r²SCAN+rVV10's, so the difference may be a missed path's, and not the functional's."]}, "run_times": ["r²SCAN+rVV10 relaxation of a clean slab (96 atoms): 100 s on 16 vCPUs (AMD EPYC).", "search for sites and paths on the learned potential PET-MAD-S v1.6.0 (97 atoms): 271 s on 8 vCPUs (AMD EPYC).", "r²SCAN+rVV10 single points that steer the search in the DFT code, 10 runs (97 atoms): 72 to 182 s each on 16 vCPUs (AMD EPYC, Intel Xeon).", "search for sites and paths on the learned potential PET-OMat-S v1.0.0, corrected to the DFT points so far, 12 runs (97 atoms): 130 to 517 s each on 8 vCPUs (AMD EPYC).", "r²SCAN+rVV10 points that settle a minimum, and its search for lower states, in the DFT code (97 atoms): 612 s on 16 vCPUs (Intel Xeon).", "r²SCAN+rVV10 points that settle a saddle, and its search for lower states, in the DFT code, 4 runs (97 atoms): 639 to 1,098 s each on 16 vCPUs (Intel Xeon).", "r²SCAN+rVV10 single point of a clean slab, with the search for lower states, in the DFT code (96 atoms): 75 s on 16 vCPUs (AMD EPYC).", "r²SCAN+rVV10 states of a free atom in the DFT code (1 atoms): 30 s on 8 vCPUs (AMD EPYC).", "r²SCAN+rVV10 single point of a clean slab, for its band edges, in the DFT code (96 atoms): 11 s on one H200.", "r²SCAN+rVV10 single points for the adatom's vibrations in the DFT code, 3 runs (97 atoms): 191 to 218 s each on 16 vCPUs (AMD EPYC).", "rev-vdW-DF2 relaxation of a clean slab, 2 runs (96 atoms): 28 to 140 s each on 16 vCPUs (AMD EPYC).", "rev-vdW-DF2 single point of a clean slab, with the search for lower states, in the DFT code (96 atoms): 91 s on 16 vCPUs (AMD EPYC).", "rev-vdW-DF2 states of a free atom in the DFT code (1 atoms): 20 s on 8 vCPUs (AMD EPYC).", "rev-vdW-DF2 points that settle a minimum, and its search for lower states, in the DFT code, 2 runs (97 atoms): 129 to 239 s each on 16 vCPUs (AMD EPYC).", "rev-vdW-DF2 points that settle a saddle, and its search for lower states, in the DFT code, 5 runs (97 atoms): 175 to 1,002 s each on 16 vCPUs (AMD EPYC, Intel Xeon).", "rev-vdW-DF2 single points that steer the search in the DFT code, 8 runs (97 atoms): 36 to 123 s each on 16 vCPUs (AMD EPYC, Intel Xeon).", "PBEsol relaxation of a clean slab, 2 runs (96 atoms): 22 to 100 s each on 16 vCPUs (AMD EPYC).", "PBEsol single point of a clean slab, with the search for lower states, in the DFT code (96 atoms): 62 s on 16 vCPUs (AMD EPYC).", "PBEsol states of a free atom in the DFT code (1 atoms): 11 s on 8 vCPUs (AMD EPYC).", "PBEsol points that settle a minimum, and its search for lower states, in the DFT code, 2 runs (97 atoms): 145 to 460 s each on 16 vCPUs (AMD EPYC, Intel Xeon).", "PBEsol points that settle a saddle, and its search for lower states, in the DFT code, 6 runs (97 atoms): 278 to 655 s each on 16 vCPUs (AMD EPYC, Intel Xeon).", "PBEsol single points that steer the search in the DFT code, 6 runs (97 atoms): 57 to 142 s each on 16 vCPUs (AMD EPYC, Intel Xeon).", "HSE06+D3(BJ) single point of a clean slab, with the search for lower states, in the DFT code (96 atoms): 38 s on one H200.", "HSE06+D3(BJ) states of a free atom in the DFT code (1 atoms): 29 s on 8 vCPUs (AMD EPYC).", "HSE06+D3(BJ) single point of a clean slab, for its band edges, in the DFT code (96 atoms): 11 s on one H200.", "HSE06+D3(BJ) single points, with the search for lower states, in the DFT code (97 atoms): 103 s on one H200."]}